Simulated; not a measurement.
{"material": "amorphous Ag₁₈Te₇₁Se₁₁", "family": "selector and phase-change alloys", "design": {"base": "Te", "second": "Se", "second_percent": 11, "third": "Ag", "third_percent": 18, "fourth": null, "fourth_percent": 0}, "nominal_atomic_percent": {"Ag": 18.0, "Se": 11.0, "Te": 71.0}, "method": "One cell of this glass, which learned potentials quenched from the melt and DFT then relaxed. One cell's values scatter about the glass's. The melts were cooled under a load, which was chosen to bring six trial glasses near their measured densities. So fast a quench leaves more disorder than a real glass has, and the composition may really crystallise or unmix. VASP then calculated the cells in r²SCAN+rVV10 at one k-point, without spin. A cell counts as relaxed if no force is over 0.15 eV/Å. A learned potential proposes how the ions follow a strain or a field, and directions in which it slides are pinned. That can leave one cell's modulus a fifth too high. The moduli are Voigt's averages, an upper bound. Neighbours are counted within 0.4 Å of the sum of their covalent radii but not across four-membered rings, and their means are over the atoms. The mean bond length averages each kind of bond's median. The formation energy is from the elements' crystals and molecules, whose runs had their own cutoff and k-meshes, with no correction. The electrons' responses are plain r²SCAN's. The spectrum is of independent electrons on a finer mesh, with the empty bands raised by HSE06's shift. Tauc's line is fitted where α is 100,000 to 400,000 per cm. The index is at 1550 nm, from that spectrum alone. The index leaves out the defects' absorption, below the Tauc gap or under 0.25 eV in r²SCAN. A nearly gapless cell's index can be a fifth from the others'.", "check_against_measurements": {"summary": "Against measurements on chalcogenide films and glasses, this method's mean error, and its root-mean-square error in a change, were: density 3% low and 4% (32 cases, and 1 with no value); Young's modulus 14% low and 20% (32 cases); index 7% high and 11% (18 cases); dielectric constant κ 4% high and 24% (8 cases, and 2 with no value); Tauc gap 22% low and 29% (27 cases). Over amorphous materials of all sorts, they were 1% high and 2% for 50 bond lengths, and 1% high and 13% for 53 coordination numbers. Between like materials the Tauc gap did no better than predicting no change. There were too few cases to judge dielectric constant κ. No formation energy or thermal conductivity was compared.", "properties": {"density": {"bar": "met", "least_change_taken_as_resolved": "10%"}, "Young's modulus": {"bar": "missed, with an error in a change of 20%, against a bar of 13% and 44% for predicting no change", "least_change_taken_as_resolved": "22%"}, "refractive index": {"bar": "missed, with an error in a change of 11%, against a bar of 3.5% and 22% for predicting no change", "least_change_taken_as_resolved": "13%"}, "mean bond length": {"bar": "missed, with an error in a change of 2.7% among films, against a bar of 2% and 22% for predicting no change", "least_change_taken_as_resolved": "4%"}, "mean coordination number": {"bar": "missed, with an error in a change of 13% (15% among films), against a bar of 10% and 69% for predicting no change", "least_change_taken_as_resolved": "17%"}}, "failed": {"Tauc gap, between like materials": "an error in a change of 29%, against a bar of 9% and 24% for predicting no change"}}, "atoms_in_the_cell": {"Ag": 18, "Se": 11, "Te": 71}, "density_g_per_cm3": 6.365, "youngs_modulus_gpa": 27.755, "mean_coordination": 3.32, "mean_bond_length_angstrom": 2.833, "formation_energy_ev_per_atom": 0.07, "refractive_index": 5.27, "bulk_modulus_gpa": 27.161, "shear_modulus_gpa": 10.437, "hse06_gap_between_levels_at_gamma_ev": 0.3, "failures": ["It gave no response to a field. Its gap in r²SCAN is under 0.25 eV, which is too narrow for a finite field."], "structure_from_the_learned_potential": {"cubic_cell_side_angstrom": 14.436, "positions_angstrom": {"Ag": [[1.458, 0.001, 11.462], [1.57, 9.012, 3.875], [12.165, 11.323, 12.262], [5.85, 3.432, 3.002], [6.648, 8.183, 0.175], [3.313, 6.555, 12.919], [11.006, 13.851, 8.993], [6.528, 4.263, 10.513], [4.269, 9.148, 8.364], [6.261, 9.15, 4.649], [9.883, 4.468, 3.433], [9.048, 14.306, 3.927], [12.036, 12.689, 6.627], [12.228, 2.239, 12.4], [12.268, 4.091, 5.235], [13.517, 4.218, 0.911], [1.733, 3.006, 8.625], [1.356, 7.009, 6.151]], "Se": [[10.057, 5.26, 10.592], [10.761, 5.466, 6.96], [7.405, 5.262, 4.023], [8.124, 11.049, 4.094], [14.026, 5.144, 3.31], [5.139, 10.241, 0.278], [10.003, 7.501, 6.076], [3.971, 10.253, 3.263], [5.312, 5.787, 14.427], [3.033, 1.113, 4.427], [10.744, 7.898, 0.393]], "Te": [[4.123, 10.767, 5.779], [13.116, 0.399, 14.36], [3.262, 4.96, 10.223], [5.918, 7.483, 6.878], [3.456, 4.396, 1.923], [1.045, 6.701, 10.313], [2.023, 2.707, 12.741], [12.945, 5.837, 8.692], [4.603, 11.924, 9.023], [4.315, 3.791, 7.594], [12.438, 1.676, 8.3], [9.461, 10.117, 11.716], [13.685, 7.496, 4.282], [13.023, 11.981, 9.598], [12.81, 9.226, 8.991], [2.226, 0.323, 7.653], [2.65, 13.327, 0.714], [5.599, 2.147, 5.493], [10.418, 7.419, 3.435], [3.97, 13.838, 12.66], [9.292, 13.539, 6.808], [9.48, 1.776, 12.341], [9.849, 13.591, 11.469], [13.633, 8.888, 12.115], [8.587, 7.494, 12.771], [4.461, 0.981, 2.031], [11.291, 2.616, 1.89], [9.958, 9.095, 9.188], [14.253, 2.024, 10.463], [1.768, 3.456, 4.108], [11.984, 10.646, 3.033], [3.915, 5.977, 5.675], [2.581, 8.748, 0.248], [1.875, 12.522, 9.438], [7.571, 7.504, 2.816], [8.381, 10.904, 6.647], [7.804, 3.522, 6.724], [7.298, 4.735, 13.226], [12.21, 5.078, 12.023], [8.734, 10.709, 0.505], [5.027, 1.971, 10.075], [6.462, 13.134, 3.362], [0.901, 10.846, 6.006], [11.185, 11.985, 0.342], [1.016, 13.201, 3.409], [11.879, 13.532, 3.865], [3.477, 7.188, 2.645], [0.203, 10.899, 2.117], [4.606, 8.158, 10.997], [14.166, 0.215, 6.508], [7.153, 0.644, 8.7], [7.081, 7.043, 10.302], [7.837, 2.757, 1.122], [1.455, 8.87, 8.18], [7.25, 12.943, 10.456], [9.313, 0.274, 1.076], [7.168, 13.152, 0.006], [9.106, 2.963, 9.747], [12.568, 10.072, 5.822], [9.859, 2.248, 5.401], [5.345, 13.277, 5.905], [0.81, 1.999, 0.736], [0.219, 12.701, 13.28], [14.236, 7.887, 0.259], [1.88, 10.169, 11.949], [11.039, 5.379, 0.122], [0.198, 4.582, 6.917], [4.923, 10.813, 12.186], [0.812, 5.326, 13.448], [13.047, 1.718, 3.874], [5.815, 1.359, 13.798]]}}, "structure_relaxed_by_dft": {"cubic_cell_side_angstrom": 14.576, "positions_angstrom": {"Ag": [[1.423, 14.538, 11.479], [1.533, 9.13, 3.957], [12.258, 11.472, 12.509], [5.709, 3.466, 2.9], [6.656, 8.015, 0.149], [3.25, 6.776, 12.815], [11.085, 13.944, 9.102], [6.121, 4.291, 10.59], [4.241, 9.233, 8.507], [6.317, 9.283, 4.69], [9.951, 4.482, 3.375], [8.956, 0.074, 3.87], [12.238, 12.841, 6.763], [12.442, 2.259, 12.697], [12.493, 4.17, 5.09], [13.819, 3.91, 0.754], [1.648, 3.037, 8.754], [1.341, 7.099, 6.274]], "Se": [[10.175, 5.362, 10.884], [10.952, 5.352, 7.1], [7.425, 5.255, 3.849], [8.226, 11.126, 4.259], [14.145, 5.276, 3.205], [5.452, 10.315, 0.154], [10.001, 7.353, 6.266], [4.022, 10.329, 3.373], [5.265, 5.748, 14.337], [2.962, 1.12, 4.283], [10.782, 8.182, 0.506]], "Te": [[4.025, 10.931, 5.848], [13.426, 0.342, 14.527], [3.213, 4.874, 10.274], [6.008, 7.716, 6.949], [3.356, 4.554, 1.945], [1.137, 6.805, 10.533], [2.154, 2.766, 12.612], [12.992, 5.827, 8.807], [4.732, 12.038, 9.065], [4.294, 3.91, 7.378], [12.416, 1.725, 8.426], [9.446, 10.145, 12.031], [13.774, 7.568, 4.372], [13.033, 12.088, 9.828], [12.75, 9.348, 9.212], [2.28, 0.478, 7.71], [2.639, 13.306, 0.827], [5.595, 2.258, 5.405], [10.504, 7.445, 3.682], [3.938, 13.878, 12.8], [9.451, 13.659, 6.878], [9.679, 1.936, 12.388], [9.894, 13.854, 11.597], [13.8, 8.997, 12.258], [8.903, 7.546, 13.13], [4.453, 0.914, 2.07], [11.554, 2.724, 1.827], [9.924, 9.219, 9.431], [14.277, 1.99, 10.567], [1.573, 3.557, 3.988], [12.067, 10.652, 3.27], [3.971, 6.268, 5.705], [2.673, 8.82, 0.187], [2.079, 12.761, 9.396], [7.568, 7.565, 2.84], [8.343, 11.115, 6.794], [7.782, 3.475, 6.742], [7.125, 4.438, 13.238], [12.464, 5.144, 12.306], [9.032, 10.848, 0.639], [5.097, 1.85, 9.803], [6.48, 13.308, 3.397], [0.9, 10.966, 6.139], [11.344, 12.355, 0.423], [1.155, 13.276, 3.441], [11.746, 13.623, 4.049], [3.517, 7.366, 2.672], [0.137, 10.979, 2.229], [4.924, 8.194, 11.057], [14.31, 0.238, 6.64], [7.496, 0.782, 8.751], [7.308, 6.823, 10.608], [7.882, 2.944, 1.259], [1.441, 8.973, 8.31], [7.294, 13.202, 10.596], [9.336, 0.449, 0.939], [7.272, 13.195, 0.104], [9.704, 3.098, 9.761], [12.629, 10.121, 6.062], [9.92, 2.341, 5.356], [5.324, 13.476, 5.903], [1.146, 1.878, 0.524], [0.302, 12.751, 13.342], [14.538, 7.9, 0.275], [1.894, 10.274, 12.07], [11.458, 5.643, 0.32], [0.196, 4.663, 7.0], [5.047, 10.879, 12.245], [0.862, 5.299, 13.551], [13.107, 1.566, 3.868], [5.808, 1.116, 13.801]]}}, "run_times": ["melt and quench on the learned potential PET-MAD-S 1.6 (with VASP's single points, to correct its pressure), 6 runs (100 atoms): 4,589 to 6,409 s each on 4 vCPUs (AMD EPYC).", "r²SCAN+rVV10 relaxation in VASP, 6 runs (100 atoms): 1,161 to 2,376 s each on 16 vCPUs (AMD EPYC, Intel Xeon).", "a step, with no result, 4 runs: 88 to 155 s each on 16 vCPUs (AMD EPYC, Intel Xeon).", "r²SCAN+rVV10 elastic constants in VASP, 6 runs (100 atoms): 1,270 to 2,158 s each on 16 vCPUs (AMD EPYC).", "HSE06 levels in VASP, 4 runs (100 atoms): 291 to 423 s each on 16 vCPUs (AMD EPYC, Intel Xeon).", "r²SCAN optical spectrum in VASP, 4 runs (100 atoms): 694 to 1,023 s each on 16 vCPUs (AMD EPYC)."]}